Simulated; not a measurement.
{"formula": "NaSn(HPO4)F", "space_group": "Pnma", "property": "lattice thermal conductivity", "of": {"temperature_K": 300}, "method": {"name": "harmonic phonons by finite displacements in r²SCAN+rVV10", "program": "Our DFT code for the forces and phonopy 4.13 for the interpolation, with our own scripts for the force constants and sums", "known_error": "In our tests of r²SCAN, 11 of 136 crystals with a measured structure had an imaginary mode, and in 7 crystals whose lowest mode was at 20i to 73i cm⁻¹, VASP's lay within 9 cm⁻¹ of it."}, "notes": ["Wavevectors q are in the reciprocal axes of the conventional cell.", "The values leave out spin–orbit coupling.", "The remaining notes are on the crystal's structure and ground state.", "The gap in r²SCAN+rVV10 is typically 20 to 30% too narrow, by our tests."], "caution": "Some of these results are doubtful; see the notes after them.", "structure": {"cell": {"a": 4.74, "b": 5.187, "c": 18.553}, "sites": [["Na", "4c", 0.2252, 0.25, 0.008], ["Sn", "4c", 0.286, 0.25, 0.6411], ["H", "4c", 0.1822, 0.25, 0.2557], ["P", "4c", 0.263, 0.25, 0.3714], ["O", "4c", 0.3493, 0.25, 0.2872], ["O", "4c", 0.4461, 0.25, 0.1232], ["O", "8d", 0.0997, 0.5091, 0.9039], ["F", "4c", 0.1645, 0.25, 0.5358]], "relaxed_in": "r²SCAN+rVV10", "starting_structure": "a measured one from the Crystallography Open Database"}, "values": {"conductivity_W_per_m_K": null}, "ground_state": {"method": "r²SCAN+rVV10", "program": "our DFT code", "energy_above_hull_meV_per_atom": 0, "magnetic_order": "none"}, "notes_on_the_results": {"notes": ["No conductivity was calculated, since the Boltzmann equation needs every phonon to be real.", "There are imaginary modes at 2 of the 8 wavevectors that were calculated. The lowest calculated mode is 30i cm⁻¹ at q = (1/2, 0, 0). It has 47% of its kinetic energy on Sn and 38% on O, and moves the atoms mostly along b. O moves furthest. So the crystal would distort at 0 K, unless zero-point motion prevents it. Heat can make such a structure stable, which harmonic phonons can't show."]}, "run_times": {"this_property": ["Our DFT code, r²SCAN+rVV10 single point, 142 runs: from 17 s (36 atoms, 64 k-points) to 55 s (72 atoms, 32 k-points) on 16 vCPUs, summing to 90 min.", "Our DFT code, r²SCAN DFPT permittivity and Born charges with their ground state (36 atoms, 24 k-points, further k-points of its own for the field's response): 33 s on 16 vCPUs (AMD EPYC).", "phonopy, phonon spectrum and thermal properties from given force constants (36 atoms): 10 s on 4 vCPUs (AMD EPYC).", "phonopy, phonon density of states from given force constants (36 atoms): 4 s on 4 vCPUs (AMD EPYC).", "Together these used 24 vCPU-hours."]}}